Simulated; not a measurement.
{"formula": "ScTe2", "space_group": "Immm", "property": "plasma frequency and Fermi velocity", "method": {"name": "r²SCAN+rVV10", "program": "The DFT code and BoltzTraP2 26.3.1", "known_error": "In our tests on 28 metals, its plasma frequencies missed the measured ones by 13% in the median and were mostly too high, most of all in the magnets Fe and FeSn, at 1.7 and 2.6 times the measured."}, "notes": ["BoltzTraP2 interpolated the bands from 598 irreducible k-points. The sums over the Fermi surface are at 300 K, without spin–orbit coupling. The plasma frequency is Drude's, unscreened. All electrons are taken to have one mean free path λ, which isn't calculated. Correlations that make electrons heavier are left out."], "values": {"plasma_frequency_eV": 4.02, "rms_fermi_velocity_1e5_m_per_s": 7.57, "resistivity_times_mean_free_path_1e-16_ohm_m2": 26.9, "lowest_plasma_frequency_eV": 1.0, "highest_plasma_frequency_eV": 6.4, "resistivity_times_mean_free_path_along_best_axis_1e-16_ohm_m2": 12.5, "resistivity_times_mean_free_path_along_worst_axis_1e-16_ohm_m2": 221}, "structure": {"cell": {"a": 3.978, "b": 5.927, "c": 13.742}, "sites": [["Sc", "4i", 0, 0, 0.3651], ["Te", "4g", 0, 0.2518, 0], ["Te", "4j", 0.5, 0, 0.2134]], "relaxed_in": "r²SCAN+rVV10", "starting_structure": "a calculated one from the Alexandria database"}, "ground_state": {"method": "r²SCAN+rVV10", "program": "dft", "energy_above_hull_meV_per_atom": 56, "magnetic_order": "none"}, "notes_on_the_results": {"notes": ["The plasma frequency is 6.40 eV along b, 2.54 along a and 1.00 along c, with a root mean square of 4.02.", "The resistivity times λ is 12.5 × 10⁻¹⁶ Ω m² along b, 36.6 along a and 221 along c, with a harmonic mean of 26.9."]}, "run_times": {"this_property": ["r²SCAN+rVV10 single point with band energies (6 atoms, 320 k-points, bands at 93 k-points): 14 s on 4 vCPUs (AMD EPYC).", "r²SCAN+rVV10 single point with band energies, 4 runs (6 atoms, 320 k-points): from 8 s (bands at 320 k-points) to 14 s (bands at 598 k-points) on 16 vCPUs (AMD EPYC), summing to 41 s.", "BoltzTraP2, band interpolation and Boltzmann transport, 3 runs (6 atoms, 5 bands): from 4 s (93 irreducible k-points) to 7 s (598 irreducible k-points) on 4 vCPUs (AMD EPYC), summing to 16 s.", "Together these used 13 vCPU-minutes."]}}